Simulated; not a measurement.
{"guest": "In", "face": "tetragonal MoSi₂(110)", "about": "In in place of Mo, from the face inwards. That bears on whether it gathers at the face of a growing film of MoSi2, or is buried in it. The face was cut from the crystal with a = 3.22, c = 7.87 Å, with Mo and Si outermost.", "method": "Plane-wave PAW DFT in VASP 6.6.1, with its usual datasets at 450 eV. rev-vdW-DF2 made the structures, from the proposals of the learned potential PET-MAD. RPBE, BEEF-vdW and r²SCAN+rVV10 are single points on those, with all lengths scaled to each one's own lattice. The face is an ideal one, in a small cell with no other defect, and energies are electronic unless they say otherwise. The slab is Mo18Si36, 11.4 Å thick with its lowest 18 atoms held, in a cell of 0.54 nm² by 24.9 Å. Its k-mesh is 3×3 for structures and 5×5 for energies, which are extrapolated from a Gaussian smearing of 0.2 eV, and have a dipole correction. The slab's runs have no spin, and each state was tested for a magnet from one start in rev-vdW-DF2. Against rev-vdW-DF2's, lengths are +0.5% in RPBE, +0.0% in BEEF-vdW, -0.5% in r²SCAN+rVV10. The guest is counted from InH3 less 3/2 H2, in the gas, and the atom that it replaces from solid Mo, which needn't be in equilibrium with this compound.", "search": "One Mo atom was replaced in each of 3 of its planes. At each site, PET-MAD relaxed 32 starts up to 1.5 Å off the site, and DFT the lowest one or two that stayed within 2.4 Å of it and left the other atoms on theirs. Any structure in which whole planes of the film had slid was set aside, even if lower, since these values are for the unfaulted film. The guest may be lower between the atoms, on top of the face, or where a neighbour has filled the site, none of which is sought here, and nor is any barrier.", "known_errors": ["Our check against measurements, mostly quoted ones, had only lone atoms in pure metals, with no halogen and only two on a lattice site. It added the interstitials' zero-point energies. For the deepest H's energy against the enthalpy of solution in the bulk, in 14 cases (H), rev-vdW-DF2 was off by a mean 0.11 eV (24% of their mean size), and by 21% in the changes between them, which met our mark. The first figure is 42% in RPBE, 52% in BEEF-vdW and 23% in r²SCAN+rVV10. For the face's state against the deepest, beside the enthalpy of segregation, in 15 cases (C, S, Si and H), rev-vdW-DF2 was off by a mean 0.29 eV (23% of their mean size), and by 56% in the changes between them, which missed our mark. The first figure is 25% in RPBE, 25% in BEEF-vdW and 30% in r²SCAN+rVV10. Those on a lattice site were off by 0.70 eV (50%) and 0.75 eV (79%), against measurements that we had marked beforehand as weak.", "In random samples, the differences between a case's states and tops moved by a mean 0.01 eV (1% of their mean size) and at most 0.10 eV, in 174 cases, with two more k-points each way in rev-vdW-DF2. Lone atoms' formation energies then moved by a mean 0.01 eV (1% of their mean size) and at most 0.14 eV, in 171 cases. The Bader charges' grid wasn't tested.", "Our DFT code, a second code with its own datasets, differed on the energies between states and tops by a mean 0.02 eV (1% of their mean size) and at most 0.14 eV, in 122 cases, and in r²SCAN+rVV10 by a mean 0.02 eV (1% of their mean size) and at most 0.15 eV, in 122 cases. It didn't repeat the formation energies.", "On lattice sites, a larger slab moved those differences in rev-vdW-DF2 by a mean 0.11 eV (13% of their mean size) and at most 0.53 eV, in 18 cases, and the formation energies by a mean 0.09 eV (5% of their mean size) and at most 0.59 eV, in 20 cases.", "Between the atoms, a larger slab moved those differences in rev-vdW-DF2 by a mean 0.08 eV (4% of their mean size) and at most 0.37 eV, in 9 cases, and the formation energies by a mean 0.05 eV (4% of their mean size) and at most 0.20 eV, in 9 cases.", "With three times the starts, on the same potential, 1 of 119 states and 1 of 15 tops were new or over 0.05 eV lower."], "sites": [{"site_under_the_outermost_atoms_Å": 0.1, "the_guest_lies": "beside or over the vacancy, rather than in it", "formation_energy_eV": {"rev-vdW-DF2": -0.81, "RPBE": -0.25, "BEEF-vdW": -0.51, "r²SCAN+rVV10": -0.36, "range": "0.56 eV, 116% of their mean size", "signs": "agree"}, "energy_over_that_at_4.6_Å_eV": {"rev-vdW-DF2": -3.65, "RPBE": -3.66, "BEEF-vdW": -3.76, "r²SCAN+rVV10": -3.71, "range": "0.11 eV, 3% of their mean size", "signs": "agree"}, "in_rev-vdW-DF2": {"move_off_the_site_Å": 1.22, "height_over_the_clean_face's_outermost_atoms_Å": 1.12, "nearest_neighbours_Å": {"Si": [2.93, 2.93, 2.93, 2.93, 2.94, 2.94]}, "bader_charge_e": 0.35, "largest_move_of_a_film_atom_Å": 0.1, "it_and_its_neighbours_Å": "In 0.00 0.00 1.12; Si 1.38 2.31 -0.03; Si -2.70 -0.04 -0.03; Si 2.70 0.04 -0.03; Si -1.39 -2.32 -0.03; Si 1.36 -2.36 0.01; Si -1.36 2.36 0.01"}}, {"site_under_the_outermost_atoms_Å": 2.3, "the_guest_lies": "in the site", "formation_energy_eV": {"rev-vdW-DF2": 2.12, "RPBE": 2.73, "BEEF-vdW": 2.58, "r²SCAN+rVV10": 2.7, "range": "0.61 eV, 24% of their mean size", "signs": "agree"}, "energy_over_that_at_4.6_Å_eV": {"rev-vdW-DF2": -0.72, "RPBE": -0.68, "BEEF-vdW": -0.67, "r²SCAN+rVV10": -0.66, "range": "0.06 eV, 9% of their mean size", "signs": "agree"}, "in_rev-vdW-DF2": {"move_off_the_site_Å": 0.53, "height_over_the_clean_face's_outermost_atoms_Å": -1.78, "nearest_neighbours_Å": {"Si": [2.73, 2.73, 2.74, 2.74, 2.74, 2.74, 2.85, 2.85, 3.06, 3.06], "Mo": [2.87, 2.87]}, "bader_charge_e": 0.39, "largest_move_of_a_film_atom_Å": 0.73, "it_and_its_neighbours_Å": "In 0.00 0.00 -1.78; Si 1.35 -2.34 -2.21; Si -1.35 2.34 -2.21; Si 2.70 0.05 -2.24; Si 1.40 2.31 -2.24; Si -1.40 -2.31 -2.24; Si -2.70 -0.05 -2.24; Si -0.68 1.17 0.72; Si 0.67 -1.17 0.72; Mo 1.99 1.15 -0.07; Mo -1.99 -1.15 -0.07; Si 0.64 -1.10 -4.56; Si -0.64 1.10 -4.56"}}, {"site_under_the_outermost_atoms_Å": 4.6, "the_guest_lies": "in the site", "formation_energy_eV": {"rev-vdW-DF2": 2.84, "RPBE": 3.41, "BEEF-vdW": 3.25, "r²SCAN+rVV10": 3.36, "range": "0.57 eV, 18% of their mean size", "signs": "agree"}, "in_rev-vdW-DF2": {"move_off_the_site_Å": 0.22, "height_over_the_clean_face's_outermost_atoms_Å": -4.34, "nearest_neighbours_Å": {"Si": [2.71, 2.71, 2.71, 2.71, 2.72, 2.72, 2.75, 2.75, 2.88, 2.88], "Mo": [3.08, 3.08]}, "bader_charge_e": 0.39, "largest_move_of_a_film_atom_Å": 0.32, "it_and_its_neighbours_Å": "In 0.00 0.00 -4.34; Si -1.40 -2.32 -4.51; Si -2.71 -0.05 -4.51; Si 2.71 0.05 -4.51; Si 1.40 2.32 -4.51; Si 1.36 -2.35 -4.49; Si -1.36 2.35 -4.49; Si -0.67 1.17 -1.94; Si 0.67 -1.17 -1.94; Si 0.65 -1.13 -6.90; Si -0.65 1.13 -6.90; Mo -1.95 -1.13 -2.25; Mo 1.95 1.13 -2.25"}}], "run_times": ["rev-vdW-DF2 single points on a crystal at several volumes in VASP, 2 runs (1 to 3 atoms): 353 to 444 s each on 16 vCPUs (AMD EPYC).", "RPBE single points on a crystal at several volumes in VASP, 2 runs (1 to 3 atoms): 25 to 72 s each on 16 vCPUs (AMD EPYC).", "BEEF-vdW single points on a crystal at several volumes in VASP, 2 runs (1 to 3 atoms): 420 to 454 s each on 16 vCPUs (AMD EPYC).", "r²SCAN+rVV10 single points on a crystal at several volumes in VASP, 2 runs (1 to 3 atoms): 94 to 568 s each on 16 vCPUs (AMD EPYC).", "a search with the learned potential PET-MAD, 4 runs (54 atoms): 50 to 75 s each on 16 vCPUs (AMD EPYC).", "rev-vdW-DF2 relaxation of a slab in VASP, with the learned potential PET-MAD choosing the steps, 5 runs (54 atoms): 353 to 830 s each on 16 vCPUs (AMD EPYC, Intel Xeon).", "rev-vdW-DF2 single point on a slab in VASP, with Bader's charges by critic2, 4 runs (54 atoms): 416 to 615 s each on 16 vCPUs (AMD EPYC, Intel Xeon).", "RPBE, BEEF-vdW and r²SCAN+rVV10 single points on a slab in VASP, 4 runs (54 atoms): 1,417 to 4,035 s each on 16 vCPUs (AMD EPYC, Intel Xeon).", "rev-vdW-DF2 test for spin in VASP, 4 runs (54 atoms): 2,327 to 5,542 s each on 16 vCPUs (AMD EPYC).", "rev-vdW-DF2 relaxation of a molecule, and its single points in four functionals, in VASP, 2 runs (2 to 4 atoms): 132 to 344 s each on 16 vCPUs (AMD EPYC)."]}